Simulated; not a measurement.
{"formula": "Ba2CaMg", "space_group": "Imm2", "property": "orbital make-up of the electronic states", "method": {"name": "r²SCAN, with Löwdin's projections of the states", "program": "our DFT code", "known_error": "In our tests on 61 crystals, our DFT code and VASP agreed within 0.05 eV on a centre and 1 point on a share nine times in ten, but another choice of orbitals often changes a share by 10 to 60% of itself, and typically moves a centre by 0.1 eV, or by 0.3 for an early metal's d and 0.7 for a metal's p."}, "notes": ["Our DFT code projects the states on free atoms' orbitals, made orthogonal by Löwdin's method, and our own script averages over energy, so counts and shares are approximate.", "A shell's centre is the mean energy of the middle 80% of its filled states, over all its element's atoms, and its marks are the means around their 10% and 90% points. Its count includes its share of the bonds, so a formally empty shell has one too.", "Energies are from the Fermi level, and states are counted down to −17 eV. A shell may have gaps between its marks, so its centre is a mean and needn't be a level. Weight in a distant band can pull a mark far out, and the centre too.", "Densities of states are of both spins, and are converged to about 5%, except beside narrow peaks and in dips. Those at the Fermi level are averaged over about 0.1 eV, so beside a steep edge they take in its tail.", "The rest of the states lies in shells that aren't named, such as most elements' outer s, or in no orbital, as between the atoms. Most metals' empty p shells aren't projected on, so their neighbours' counts and shares take in part of that weight.", "The empty d shells of Ba and Ca are projected on for the shares, and not for the counts.", "The d shells of Ba and Ca are wide enough to take in part of the neighbours' states, so their weight at the Fermi level can be too high.", "These states are calculated without spin–orbit coupling, which would split Ba 5p."], "caution": "The crystal's structure or ground state is in some doubt; see the notes after the results.", "values": {"filled_shells": {"Ba 5p": {"electrons_per_atom": 6.0, "centre_eV": -14.5, "lower_mark_eV": -14.7, "upper_mark_eV": -14.4}}, "states_at_the_fermi_level_per_eV_per_atom": 0.77, "mean_states_per_eV_per_atom_in_ranges_from_the_fermi_level": {"−1.5 to 0 eV": 0.85, "−0.3 to 0 eV": 1.02, "0 to 0.3 eV": 1.02, "0 to 1.5 eV": 1.18}, "shares_at_the_fermi_level_percent": {"Ba 5d": 56, "Ca 3d": 16, "the rest": 28}, "states_at_the_fermi_level_per_eV_per_atom_of_its_element": {"Ba 5d": 0.86, "Ca 3d": 0.48}}, "structure": {"cell": {"a": 4.377, "b": 6.591, "c": 13.334}, "sites": [["Ba", "2a", 0, 0, 0], ["Ba", "2b", 0, 0.5, 0.2071], ["Ca", "2a", 0, 0, 0.4227], ["Mg", "2b", 0, 0.5, 0.7282]], "relaxed_in": "r²SCAN", "starting_structure": "a calculated one from the Alexandria database"}, "ground_state": {"method": "r²SCAN", "program": "our DFT code", "energy_above_hull_meV_per_atom": 50, "magnetic_order": "ferromagnetic", "kind_of_order_is_decided_in_this_method": false}, "notes_on_the_results": {"notes": ["Within 1.5 eV of the Fermi level the density of states, per eV and atom and averaged over about 0.1 eV, is highest (1.61) at +0.35 eV. Within 1.5 eV of the Fermi level it is lowest (0.49) at −1.05 eV.", "The remaining notes are on the crystal's structure and ground state.", "Another structure of this formula, one from Alexandria in space group P4/mmm, lies 13 meV per atom below the crystal.", "The magnetic order is undecided, since a rougher run with opposed spins, which are slight within the atomic spheres, ended near or below parallel spins and wasn't followed up. DFT often gives a metal weak moments that the real one lacks, so this one's may not be real."]}, "run_times": {"this_property": ["Our DFT code, r²SCAN single point with density of states, 5 runs (4 atoms, 16×16×16 k-mesh for the density of states, spin-polarised): from 2.1 min (9×9×9 k-mesh) to 12 min (13×13×13 k-mesh) on 16 vCPUs, summing to 28 min.", "Of these, the runs added for the analysis of the shells (methods run: r²SCAN) used 5.8 vCPU-hours.", "Of these, the runs added for the analysis of the Fermi level (methods run: r²SCAN) used 1.7 vCPU-hours.", "A calculation may also rest on runs that weren't added for it."]}}